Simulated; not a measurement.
{"formula": "LaH2Br", "space_group": "R-3m", "property": "refractive index and optical absorption", "method": {"name": "r²SCAN+rVV10 by independent particles, moved to HSE06's gap, without excitons, local fields, phonons or spin–orbit coupling", "program": "dft", "known_error": "In our tests on 54 crystals with direct gaps over 1.2 eV, it missed the refractive index measured below the gap by 3% on average, while Abbe numbers were about a quarter too high, and absorption near the edge was often only half the measured."}, "notes": ["Local fields would lower the index and the absorption most for light polarised perpendicular to its layers. In our tests on four layered semiconductors, that index less the one within the layers was 0.2 to 0.6 too high, so a large birefringence may be half the real one, and a small one many times too small or of the wrong sign. r²SCAN+rVV10 misplaces the f levels of La, so the transitions from or to them are unreliable.", "The onsets share the error of HSE06's gap. In our tests on 150 semiconductors to which it gave 1 to 4 eV, HSE06 missed the measured gap by 0.3 eV on average, and was up to about 1 eV too narrow in ionic ones.", "Coordinates of k are in the reciprocal axes of the conventional cell.", "The remaining notes are on the crystal's structure and ground state.", "The gap in r²SCAN+rVV10 is typically 20 to 30% too narrow, by our tests."], "structure": {"cell": {"a": 4.034, "c": 31.634}, "sites": [["La", "6c", 0, 0, 0.1118], ["H", "6c", 0, 0, 0.1882], ["H", "6c", 0, 0, 0.4526], ["Br", "6c", 0, 0, 0.2843]], "relaxed_in": "r²SCAN+rVV10", "starting_structure": "a calculated one, made by putting other elements into a structure from the Materials Project or the Crystallography Open Database and relaxing it with the learned potential PET-OMat"}, "values": {"refractive_index_at_long_wavelengths": 2.17, "electronic_permittivity": 4.7, "refractive_index_at_589_nm": 2.27, "refractive_index_at_589_nm_by_polarisation": {"across c": 2.31, "along c": 2.19}, "birefringence_at_long_wavelengths": 0.092, "birefringence_at_589_nm": 0.117, "abbe_number": 15, "onset_of_direct_absorption_at_1_per_μm_eV": 3.5, "onset_above_band_gap_eV": 0.35, "onset_of_direct_absorption_at_10_per_μm_eV": 3.52, "direct_absorption_at_589_nm_per_μm": 0, "efficiency_of_an_ideal_solar_cell_0.5_μm_thick_by_direct_absorption_percent": 1.1}, "ground_state": {"method": "r²SCAN+rVV10", "program": "dft", "energy_above_hull_meV_per_atom": 0, "magnetic_order": "none"}, "notes_on_the_results": {"notes": ["Every transition is moved up by 0.35 eV, which makes the least direct gap 3.50 eV, as in HSE06. The band gap in HSE06 is 3.16 eV, and without phonons nothing is absorbed between the two.", "The transition across r²SCAN+rVV10's least direct gap, at the zone-boundary point k = (0, 0, 1.5), is allowed: its Kane energy 2|p|²/m is 7.72 eV, as a mean over polarisations (12 across c and 0.00 along c). That is summed over the 4 transitions within about 0.03 eV of the lowest.", "Up to 11 eV, the mean ε₂, smoothed by 0.1 eV, has peaks of 6.4 at 5.9 eV and 7.6 at 7.6 eV.", "Sunlight (AM1.5G) offers 1.2 mA/cm² above the band gap of 3.16 eV, of which a film 500 nm thick on a mirror, with no reflection at its front, absorbs 0.4 by direct transitions. With only the radiative loss of a perfect absorber with that gap, a film's efficiency would be 1.1%. With so indirect a gap a real film also absorbs with a phonon's help, as silicon does, and could be far more efficient."]}, "run_times": {"this_property": ["HSE06 single point with band energies (8 atoms, 100 k-points, bands at 3 k-points): 19 s on 16 vCPUs (Intel Xeon).", "r²SCAN+rVV10 single point with independent-particle optics (8 atoms, 121 k-points, 74 bands, k·p interpolation between the k-points): 23 s on 4 vCPUs (Intel Xeon).", "r²SCAN+rVV10 single point with independent-particle optics (8 atoms, 121 k-points, 1 k-point for the optics, 39 empty bands): 19 s on 4 vCPUs (Intel Xeon).", "Together these used 7.9 vCPU-minutes."]}}